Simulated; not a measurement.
{"formula": "Cs2WI2Cl4", "space_group": "I4/mmm", "property": "orbital make-up of the electronic states", "method": {"name": "r²SCAN+U+rVV10 (U = 3 eV on W), with Löwdin's projections of the states", "program": "our DFT code", "known_error": "In our tests on eleven compounds of Cr to Ni, VASP's U, which acts on other orbitals than our DFT code's, gave the d states 1 to 9 points more of the valence edge, in one made the lowest empty state another band's, and moved the d states' centre up by up to 0.4 eV and the anion's p down by up to 0.6 in the five where those were compared, while another choice of orbitals often changes a share by 10 to 60% of itself."}, "notes": ["Our DFT code projects the states on free atoms' orbitals, made orthogonal by Löwdin's method, and our own script averages over energy, so counts and shares are approximate.", "A shell's centre is the mean energy of the middle 80% of its filled states, over all its element's atoms, and its marks are the means around their 10% and 90% points. Its count includes its share of the bonds, so a formally empty shell has one too.", "Energies are from the valence-band top, and states are counted down to −17 eV. A shell may have gaps between its marks, so its centre is a mean and needn't be a level. Weight in a distant band can pull a mark far out, and the centre too.", "The U lowers the filled states of the shell that it acts on and raises the empty ones, so these figures depend on its size.", "The shares of the highest filled and the lowest empty state are means over any states that are degenerate with them. Those within 0.3 eV can differ, since a flatter band nearby can outweigh that state.", "The rest of the states lies in shells that aren't named, such as most elements' outer s, or in no orbital, as between the atoms. Most metals' empty p shells aren't projected on, so their neighbours' counts and shares take in part of that weight.", "The empty d shell of Cs isn't projected on, so the other atoms' shares take in part of that weight.", "These states are calculated without spin–orbit coupling, which would split Cs 5p, I 5p and W 5d.", "The remaining notes are on the crystal's structure and ground state.", "The magnetic orders were compared without spin–orbit coupling, which is strong on W, and can change which is lowest.", "r²SCAN+U+rVV10 can choose the wrong magnetic order, or give one to a crystal that really has none."], "caution": "The crystal's structure or ground state is in some doubt; see the notes after the results.", "structure": {"cell": {"a": 7.743, "c": 10.287}, "sites": [["Cs", "4d", 0, 0.5, 0.25], ["W", "2a", 0, 0, 0], ["I", "4e", 0, 0, 0.2725], ["Cl", "8h", 0.218, 0.218, 0]], "relaxed_in": "r²SCAN+U+rVV10 (U = 3 eV on W)", "starting_structure": "a calculated one from the Alexandria database"}, "values": {"filled_shells": {"Cs 5p": {"electrons_per_atom": 6.0, "centre_eV": -7.15, "lower_mark_eV": -7.2, "upper_mark_eV": -7.0}, "W 5d": {"electrons_per_atom": 4.3, "centre_eV": null, "lower_mark_eV": null, "upper_mark_eV": -0.4}, "I 5p": {"electrons_per_atom": 5.4, "centre_eV": -1.05, "lower_mark_eV": -3.1, "upper_mark_eV": -0.3}, "Cl 3p": {"electrons_per_atom": 5.5, "centre_eV": -2.85, "lower_mark_eV": -4.5, "upper_mark_eV": -1.3}}, "shares_within_0.3_eV_of_the_valence_band_top_percent": {"I 5p": 63, "W 5d": 23, "Cl 3p": 11, "the rest": 3}, "shares_within_0.3_eV_of_the_conduction_band_bottom_percent": {"W 5d": 74, "Cl 3p": 22, "the rest": 4}, "shares_of_the_highest_filled_state_percent": {"I 5p": 64, "W 5d": 23, "Cl 3p": 11, "the rest": 2}, "shares_of_the_lowest_empty_state_percent": {"W 5d": 74, "Cl 3p": 19, "the rest": 6}}, "ground_state": {"method": "r²SCAN+U+rVV10", "program": "our DFT code", "energy_above_hull_meV_per_atom": 11, "magnetic_order": "antiferromagnetic"}, "notes_on_the_results": {"notes": ["Part of W 5d lies far down, among the s bands, which pull its lower mark down to −7.7 eV, and can pull its centre too, which comes out at −3.36 eV, so neither is given as a value.", "The highest energy at which Cs 5p holds most of the states is −7.03 eV, and the next band begins 1.80 eV above that.", "The remaining notes are on the crystal's structure and ground state.", "The electrons with a U may settle in several states, and this is the lowest that a search found in this cell.", "The gap in r²SCAN+U+rVV10 may be too narrow, but a U on Mo or W can also open a gap in a crystal that is really a metal."]}, "run_times": {"this_property": ["Our DFT code, r²SCAN+U+rVV10 single point with density of states (18 atoms, 48 k-points, 294-point k-mesh for the density of states, spin-polarised): 54 s on 16 vCPUs (Intel Xeon)."]}}